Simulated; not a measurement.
{"formula": "FePd2F8", "space_group": "C2/m", "property": "a calculation that gave no result", "of": {"calculation": "a Mössbauer calculation", "settings": {"element": "Fe"}}, "method": {"name": "a Mössbauer calculation, for the crystal as relaxed in r²SCAN+U (U = 2.5 eV on Fe)", "program": "dft"}, "notes": ["The remaining notes are on the crystal's structure and ground state.", "r²SCAN+U can choose the wrong magnetic order, or give one to a crystal that really has none."], "caution": "The crystal's structure or ground state is in some doubt; see the notes after the results.", "structure": {"cell": {"a": 8.876, "b": 6.619, "c": 4.833, "beta": 97.26}, "sites": [["Fe", "2a", 0, 0, 0], ["Pd", "4i", 0.3735, 0, 0.7485], ["F", "4i", 0.1506, 0, 0.7462], ["F", "4i", 0.4085, 0, 0.2554], ["F", "8j", 0.1197, 0.2001, 0.2296]], "relaxed_in": "r²SCAN+U (U = 2.5 eV on Fe)", "starting_structure": "a calculated one from the Alexandria database"}, "ground_state": {"method": "r²SCAN+U", "program": "dft", "energy_above_hull_meV_per_atom": 84, "magnetic_order": "antiferromagnetic", "kind_of_order_is_decided_in_this_method": false}, "notes_on_the_results": {"notes": ["The electrons settled in another state when they were calculated again.", "The remaining notes are on the crystal's structure and ground state.", "The magnetic order is undecided, since the lowest states are too close to rank with confidence.", "The crystal comes out as a metal with its U, which suits insulators: a U favours moments, and an order of charges or orbitals that would open a gap can be missed."]}, "run_times": {"this_calculation": ["r²SCAN single point (22 atoms, 36 k-points, spin-polarised): 45 s on 4 vCPUs (AMD EPYC).", "r²SCAN single point (22 atoms, 320 k-points, spin-polarised): 92 s on 16 vCPUs (AMD EPYC).", "r²SCAN single point with electric field gradients, 3 runs (22 atoms, 650 k-points, spin-polarised): 3.2 to 5.2 min each on 16 vCPUs (AMD EPYC), summing to 13 min.", "Together these used 4.0 vCPU-hours."]}}